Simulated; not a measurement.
{"formula": "Ta4W3Fe", "space_group": "Pmmm", "property": "magnetic ordering temperature, exchange couplings and magnons", "method": {"name": "r²SCAN linear response, with a classical Monte Carlo", "program": "The DFT code and UppASD 6.0.2"}, "notes": ["The spins are turned slightly, with all the electrons free to relax, and the energy is mapped on E = −Σ J e·e over pairs of unit vectors, so a positive J favours parallel spins.", "The Curie–Weiss temperature is much rougher than an ordering temperature, and can have the wrong sign where couplings compete.", "A coupling's neighbours are the number of such pairs that an atom of its first site has, on average.", "An element's sites are numbered as they come in the structure.", "The values leave out spin–orbit coupling.", "The remaining notes are on the crystal's structure and ground state.", "r²SCAN puts the magnetic metals Cr, Fe and Co too low in energy beside many of their compounds, so one that has been made can seem unstable, most of all where that element is among its competing phases.", "r²SCAN can give a metal moments that are too large, or that the real one lacks, and can choose the wrong order."], "caution": "Some of these results are doubtful; see the notes after them.", "structure": {"cell": {"a": 3.209, "b": 4.514, "c": 8.974}, "sites": [["Ta", "1a", 0, 0, 0], ["Ta", "1c", 0, 0, 0.5], ["Ta", "2r", 0, 0.5, 0.2578], ["W", "1f", 0.5, 0.5, 0], ["W", "2s", 0.5, 0, 0.2544], ["Fe", "1h", 0.5, 0.5, 0.5]], "relaxed_in": "r²SCAN", "starting_structure": "a calculated one from the Alexandria database"}, "values": {"neel_temperature_K": 184, "mean_field_temperature_K": 325, "curie_weiss_temperature_K": 183, "model_keeps_the_order": true, "magnon_bandwidth_meV": 211, "fastest_magnon_speed_km_per_s": 33, "mean_spins_by_hirshfeld_partitioning_μB": {"Fe": 1.48}, "chief_couplings": [{"pair": "Fe–Fe", "distance_Å": 3.21, "neighbours": 2, "spins": "parallel", "J_meV": 32.4}, {"pair": "Fe–Fe", "distance_Å": 4.51, "neighbours": 2, "spins": "parallel", "J_meV": 0.9}, {"pair": "Fe–Fe", "distance_Å": 5.54, "neighbours": 4, "spins": "parallel", "J_meV": -0.8}, {"pair": "Fe–Fe", "distance_Å": 6.42, "neighbours": 2, "spins": "parallel", "J_meV": 1.3}, {"pair": "Fe–Fe", "distance_Å": 9.58, "neighbours": 4, "spins": "parallel", "J_meV": -1.2}, {"pair": "Fe–Fe", "distance_Å": 10.55, "neighbours": 8, "spins": "opposed", "J_meV": -0.9}]}, "ground_state": {"method": "r²SCAN", "program": "dft", "energy_above_hull_meV_per_atom": 42, "magnetic_order": "antiferromagnetic"}, "notes_on_the_results": {"notes": ["In this calculation it is a metal. The moments on Ta2 (0.30 μB) and Ta3 (0.19 μB) count as induced, and not as spins. Induced moments are by Hirshfeld's partitioning. The spins of Fe are given the atoms' own moments, by Hirshfeld's partitioning, since the DFT code's figure for the moment that turns with each is much smaller, or of the other sign. The magnons depend on that choice, and are rough.", "All of one atom's couplings add up to: Fe +84.0 meV. In such a sum each counts as positive where it favours this order. The model fades them out between 12 and 24 Å, and each sum is of the faded ones, though the chief couplings are given whole. In the model, parallel spins lie 18 meV per spin above this order, with the structure held.", "In the model this order is stable against every small turn, so no spiral, canting or other order lies lower.", "The magnons are from linear spin-wave theory without anisotropy. The long waves' speed in the slowest direction couldn't be settled. The higher magnons would be broadened by the electrons' spin flips.", "The response is on a k-mesh of 360 points, with a smearing of 0.1 eV.", "A metal's distant couplings converge slowly. In our test on 142 metals of up to 16 atoms, by the force theorem, a k-mesh 1.5 times as fine, with the couplings faded out by 36 Å, changed the mean-field temperature by a median 1%. It changed those stiffnesses and magnon speeds that we would give as values by a median 3%, and one in ten by over 14%, and it reversed the order's stability against small turns in 9 of the metals."]}, "run_times": {"this_property": ["r²SCAN single point (16 atoms, 60 k-points, spin-polarised, light settings): 27 s on 4 vCPUs (Intel Xeon).", "r²SCAN single point with exchange couplings (16 atoms, 360 k-points, spin-polarised): 11 min on 16 vCPUs (Intel Xeon).", "UppASD, classical Heisenberg Monte Carlo temperature scan with the model's ground state and spin waves (2 spins and 444 couplings per cell, supercells of some thousands of spins): 3.6 min on 2 vCPUs (AMD EPYC).", "Together these used 3.2 vCPU-hours."]}}